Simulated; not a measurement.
{"formula": "CdZn7Se8", "space_group": "F-43m", "property": "point defect", "of": {"defect": "Se on Zn's site", "site": ["Zn", "24g", 0.0007, 0.25, 0.25]}, "method": {"name": "HSE06 supercell at one k-point, with the atoms held where r²SCAN left them after a search in PBEsol, and corrected for its size", "program": "VASP 6.6.1, with our DFT code for the band gap and the permittivities, and pydefect 0.10.1 for the correction", "known_error": "This sort of defect wasn't checked systematically, but donors' levels deeper than 0.1 eV were 0.3 eV from measured ones on average, and anion vacancies' 0.5 eV."}, "notes": ["Only the nearest neighbours are listed, so longer bonds may be left out.", "The remaining notes are on the crystal's structure and ground state.", "The gap in r²SCAN is typically 20 to 30% too narrow, by our tests."], "caution": "Some of these results are doubtful; see the notes after them.", "structure": {"cell": {"a": 11.452}, "sites": [["Cd", "4a", 0, 0, 0], ["Zn", "4b", 0.5, 0.5, 0.5], ["Zn", "24g", 0.0007, 0.25, 0.25], ["Se", "16e", 0.3749, 0.3749, 0.3749], ["Se", "16e", 0.8692, 0.8692, 0.8692]], "relaxed_in": "r²SCAN", "starting_structure": "an ordered model of a disordered alloy, made by putting other elements into a structure from the Materials Project or the Crystallography Open Database and relaxing it with the learned potential PET-OMat"}, "values": {"host_band_gap_eV": 2.21, "stable_charges": [2, 1, 0, -2], "further_charges_may_be_stable": true, "transition_levels": [{"charges": "+2/+1", "above_valence_band_eV": 0.11, "below_conduction_band_eV": 2.11}, {"charges": "+1/0", "above_valence_band_eV": 0.52, "below_conduction_band_eV": 1.7}, {"charges": "0/-2", "above_valence_band_eV": 1.83, "below_conduction_band_eV": 0.39}]}, "ground_state": {"method": "r²SCAN", "program": "our DFT code", "energy_above_hull_meV_per_atom": 12, "magnetic_order": "none"}, "notes_on_the_results": {"notes": ["Charges from +4 to −2 were calculated, in a supercell of 64 atoms whose images lie 11.5 Å apart. There, at one mean-value k-point, away from Γ, VASP relaxed 28 defect structures with PBEsol, and then, with r²SCAN, the best at each charge that the defect held. A relaxation stops, often at its first step in the second functional, once it is predicted to gain under 4 meV more in the first or 8 meV in the second, and that gain is counted. One that runs out of steps may have up to 50 meV left. The size correction (after Kumagai and Oba) uses a static permittivity of 9.6. Of two sites it is on the one that is lowest at a charge of +4, by 0.05 eV in PBEsol. Its other charges were started only there, and on another site its levels may differ.", "VASP then ran HSE06 on five of the defect's structures and on the perfect cell, with the atoms held. Those are the states that were stable in r²SCAN or might become so, and the hybrid hasn't tested any other charge. The valence-band top is the perfect cell's highest level, moved by r²SCAN's step from its k-point to the true top, and the gap of 2.2 eV is HSE06's by our DFT code.", "As the Fermi level rises through the gap, the defect's charge goes from +2 to +1, then 0, then −2. (+2/+1) lies 0.11 eV above the valence-band top and 2.11 eV below the conduction-band bottom. (+1/0) lies 0.52 eV above the valence-band top and 1.70 eV below the conduction-band bottom. (0/−2) lies 1.83 eV above the valence-band top and 0.39 eV below the conduction-band bottom. It takes more than one electron at once, but there the charge −1 lies 0.09 eV higher, so near that a negative U isn't shown.", "Counting from the valence-band top, the study from r²SCAN's energies, in the same gap, has (+2/+1) at 0.13 eV; (+1/0) at 0.58 eV; (0/−2) at 1.74 eV.", "At a charge of +2, it has 4 Se at 2.54 to 2.74 Å, where Zn had 4 Se at 2.45 to 2.47 Å. At a charge of +1, with one unpaired electron and 84% of the atoms' spin on two Se, it has 3 Se at 2.50 to 2.68 Å, where Zn had 4 Se at 2.45 to 2.47 Å, and lies 0.6 Å off the site. At a charge of 0, it has 3 Se at 2.50 to 2.64 Å, where Zn had 4 Se at 2.45 to 2.47 Å, and lies 0.9 Å off the site. At a charge of −2, it has 2 Se at 2.48 to 2.83 Å and 2 Zn at 2.55 Å, where Zn had 4 Se at 2.45 to 2.47 Å, and lies 1.6 Å off the site, and one Se atom has moved 1.2 Å away from the defect's site.", "That near the valence-band top, and at so high a charge, (+2/+1) may not lie in the gap at all, given the error of the correction for the cell's size."]}, "run_times": {"this_property": ["Our DFT code, r²SCAN single point (16 atoms, 3×3×3 k-mesh): 6 s on 4 vCPUs (AMD EPYC).", "Our DFT code, HSE06 single point (16 atoms, 3×3×3 k-mesh): 28 s on 16 vCPUs (AMD EPYC).", "Our DFT code, r²SCAN single point with band energies (16 atoms, 4×4×4 k-mesh, bands at 4 k-points): 8 s on 4 vCPUs (AMD EPYC).", "Our DFT code, r²SCAN DFPT Γ-point phonons, permittivity and Born charges with their ground state (16 atoms, 4×4×4 k-mesh, 4×4×4 k-mesh for the density and further k-points of its own for the field's response): 78 s on 16 vCPUs (AMD EPYC).", "pydefect, finite-size charge corrections, 30 runs: 2 to 4 s each on 4 vCPUs (AMD EPYC), summing to 77 s.", "Its runs, timed or not, include those on the perfect crystal, and the semilocal search for the defect's structures."]}}